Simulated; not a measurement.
{"formula": "H3TeSBr3", "space_group": "P1", "property": "relaxed structure and formation energy", "method": {"name": "r²SCAN+rVV10", "program": "dft", "known_error": "On molecular and organic crystals with hydrogen in our tests, none with a Hubbard U, it put 14 formation energies 0.1 eV per atom below their measured enthalpies, and made volumes 5% too small, on average. Its competing phases and elements may have used any of our builds. Put on one zero, their energies agreed within 0.13 meV per atom in nine of ten, but about one magnetic run in fifty ended in another state."}, "notes": ["The values with spin–orbit coupling rest on a further run, with no atom moved. All the others leave it out.", "The hull is built from a list of measured and predicted phases of these elements, in the same method. Most of those were relaxed by a learned potential and then loosely by DFT, which in a few left the potential's cell as it was.", "The formation energy leaves out zero-point energy, which matters with so much hydrogen.", "A label such as H1 counts that element's sites, in the structure's order.", "Our list of phases has no other structure of this formula, so none was compared.", "The gap in r²SCAN+rVV10 is typically 20 to 30% too narrow, by our tests."], "caution": "Some of these results are doubtful; see the notes after them.", "structure": {"cell": {"a": 6.334, "b": 9.302, "c": 13.277, "alpha": 107.1, "beta": 84.29, "gamma": 87.78}, "sites": [["H", "1a", 0, 0, 0], ["H", "1a", 0.1367, 0.5483, 0.4877], ["H", "1a", 0.2354, 0.1192, 0.4415], ["H", "1a", 0.2712, 0.7325, 0.4556], ["H", "1a", 0.32, 0.1042, 0.2873], ["H", "1a", 0.4451, 0.5333, 0.4381], ["H", "1a", 0.3054, 0.5151, -0.0954], ["H", "1a", 0.518, 0.6648, -0.0892], ["H", "1a", 0.5977, 0.4678, -0.0621], ["H", "1a", 0.755, -0.0144, 0.916], ["H", "1a", 1.0049, 0.1211, 0.3508], ["H", "1a", 1.0589, 0.9027, 0.8409], ["Te", "1a", 0.6062, 0.9554, 0.1759], ["Te", "1a", 0.8957, 0.5489, 0.6389], ["Te", "1a", 0.8748, 0.0552, 0.6541], ["Te", "1a", 0.864, 0.4716, 0.1053], ["S", "1a", 0.181, 0.2039, 0.3735], ["S", "1a", 0.2651, 0.577, 0.403], ["S", "1a", 0.5122, 0.5117, 0.8602], ["S", "1a", 0.9569, 0.0383, 0.9128], ["Br", "1a", -0.0161, 0.649, -0.0113], ["Br", "1a", 0.2323, 0.3271, 0.0645], ["Br", "1a", 0.276, -0.0312, 0.5271], ["Br", "1a", 0.4459, 0.9196, -0.0195], ["Br", "1a", 0.4557, 0.6911, 0.1668], ["Br", "1a", 0.5179, 0.1331, 0.7841], ["Br", "1a", 0.7181, 0.2718, 0.2239], ["Br", "1a", 0.7596, 0.7595, 0.5501], ["Br", "1a", 0.768, 0.9513, 0.3516], ["Br", "1a", 0.6109, 0.3699, 0.542], ["Br", "1a", 1.0305, 0.3236, 0.7334], ["Br", "1a", 1.2234, 0.7172, 0.7276]], "relaxed_in": "r²SCAN+rVV10", "before_relaxation": {"source": "a calculated one from the Alexandria database", "space_group": "P1", "cell": {"a": 6.823, "b": 9.33, "c": 15.858, "alpha": 89.14, "beta": 78.93, "gamma": 85.48}, "sites": [["H", "1a", 0, 0, 0], ["H", "1a", 0.0079, 0.6723, 0.6086], ["H", "1a", 0.0734, 0.1584, 0.4534], ["H", "1a", 0.1667, 0.8431, 0.5419], ["H", "1a", 0.1767, 0.1127, 0.3222], ["H", "1a", 0.3281, 0.6548, 0.5579], ["H", "1a", 0.3791, 0.5272, 0.0345], ["H", "1a", 0.5028, 0.7126, 0.0203], ["H", "1a", 0.669, 0.5378, 0.0765], ["H", "1a", 0.7011, 0.0312, 0.9999], ["H", "1a", 0.8756, 0.1174, 0.3727], ["H", "1a", 0.9033, 0.9489, 0.8934], ["Te", "1a", 0.5246, 0.9907, 0.2362], ["Te", "1a", 0.7754, 0.6402, 0.7093], ["Te", "1a", 0.7941, 0.1457, 0.7063], ["Te", "1a", 0.8065, 0.5122, 0.173], ["S", "1a", 0.0315, 0.209, 0.3684], ["S", "1a", 0.1638, 0.6988, 0.5228], ["S", "1a", 0.5536, 0.5746, 0.991], ["S", "1a", 0.8862, 0.0703, 0.9482], ["Br", "1a", 0.0041, 0.7333, 0.1169], ["Br", "1a", 0.0722, 0.3244, 0.0879], ["Br", "1a", 0.132, 0.0912, 0.5631], ["Br", "1a", 0.4269, 0.9751, 0.0691], ["Br", "1a", 0.4607, 0.7074, 0.2574], ["Br", "1a", 0.5095, 0.189, 0.844], ["Br", "1a", 0.5203, 0.2949, 0.23], ["Br", "1a", 0.6153, 0.908, 0.6595], ["Br", "1a", 0.617, 0.9878, 0.3938], ["Br", "1a", 0.6261, 0.5184, 0.5856], ["Br", "1a", 0.9817, 0.3779, 0.7456], ["Br", "1a", 0.9826, 0.7536, 0.8239]]}}, "values": {"formation_energy_eV_per_atom": -0.228, "energy_above_hull_meV_per_atom": 57, "cohesive_energy_eV_per_atom": 2.36, "band_gap_eV": 1.58, "gap_is_direct": false, "least_direct_gap_eV": 1.66, "density_g_per_cm3": 3.6, "volume_Å3_per_atom": 23.19, "magnetic_order": "none", "formation_energy_with_spin_orbit_eV_per_atom": -0.227, "band_gap_with_spin_orbit_eV": 1.59, "least_direct_gap_with_spin_orbit_eV": 1.64, "dimensions_of_bonding": 1, "is_polar": true, "nearest_neighbours_Å": {"H–S": 1.36, "H–Br": 2.07, "H–Te": 2.34, "Te–Br": 2.57}, "neighbours": {"H1, H2, H5 and H9": "1 S at 1.36 to 1.43 Å, facing 1 Br at 3.16 to 3.23 Å (S–H···Br 111 to 119°, beyond van der Waals contact)", "H3, H4, H10, H11 and H12": "1 S at 1.39 to 1.42 Å, facing 1 Br at 2.07 to 2.24 Å (S–H···Br 160 to 177°)", "H6": "1 S at 1.37 Å, facing 1 Br at 2.59 Å (S–H···Br 147°)", "H7 and H8": "1 S at 1.38 to 1.39 Å, facing 1 Br at 2.29 to 2.34 Å (S–H···Br 151 to 166°)", "Te1 and Te2": "1 H at 2.34 to 2.40 Å and 4 Br at 2.65 to 2.95 Å", "Te3": "4 Br (1 at 2.64, 1 at 2.68 and 2 at 2.85 Å) [TeBr₄ square, angles 86 to 95°]", "Te4": "4 Br at 2.57 to 3.12 Å [TeBr₄ square, uneven bonds, angles 83 to 96°]", "S1, S2 and S4": "3 H at 1.36 to 1.43 Å", "S3": "3 H (1 at 1.37, 1 at 1.38 and 1 at 1.39 Å)", "Br1 and Br9": "1 H at 2.22 to 2.34 Å (bonded to another atom) and 1 Te at 2.65 to 2.66 Å", "Br2 and Br6": "1 Te at 2.57 to 2.64 Å", "Br3 and Br4": "2 H at 2.07 to 2.29 Å (bonded to other atoms) and 1 Te at 2.81 to 2.85 Å", "Br5": "2 Te at 2.65 and 3.12 Å (103° apart)", "Br7, Br8 and Br11": "2 Te at 2.68 to 2.95 Å (113 to 137° apart)", "Br10": "1 H at 2.59 Å (bonded to another atom) and 1 Te at 2.67 Å", "Br12": "1 H at 2.09 Å (bonded to another atom) and 1 Te at 2.79 Å"}, "lowest_mixture_of_other_formulas": [{"formula": "H3SBr", "space_group": "R3m", "share_of_atoms": 0.625, "formation_energy_eV_per_atom": -0.253, "structure_is_from": "OQMD"}, {"formula": "TeBr4", "space_group": "C2/c", "share_of_atoms": 0.268, "formation_energy_eV_per_atom": -0.4, "structure_is_from": "the Materials Project"}, {"formula": "Te2Br", "space_group": "Pnma", "share_of_atoms": 0.107, "formation_energy_eV_per_atom": -0.183, "structure_is_from": "the Materials Project"}], "energy_above_that_mixture_meV_per_atom": 57}, "notes_on_the_results": {"notes": ["DFT reaches this structure both by itself and after a learned potential has taken the relaxation's first steps. No distortion of lower symmetry was looked for, except any that an order of spins or orbitals brings, so the crystal may be unstable against one.", "The crystal's relaxation moved far from the starting structure.", "Through its 4 Br, each Te shares corners with 2 Te (Te–Br–Te 103 to 137°). That count leaves out S.", "The strongest bonds, judged by their lengths, form chains and separate H₃S groups, and the shortest contact between those is H–Br at 2.07 Å. Between atoms other than H it is S–Br at 3.36 Å.", "The formation energy is relative to H₂ molecules, trigonal Te, orthorhombic S₈ and solid Br₂.", "No moments survive from a start with parallel spins.", "The band gap is indirect, from the zone-boundary point k = (0, 0.5, 0) to the zone-boundary point k = (0.5, 0, 0.5). The least direct gap lies at a point near k = (0.22, −0.49, 0.15). Here k is in the reciprocal axes of the conventional cell."]}, "run_times": {"relaxation_and_ground_state": ["The learned potential PET-MAD, first guess at the structure, which DFT may not use (32 atoms): 33 s on 4 vCPUs (Intel Xeon).", "r²SCAN+rVV10 single point, 3 runs (32 atoms): from 8 s (12 k-points) to 47 s (16 k-points, spin-polarised) on 16 vCPUs (Intel Xeon), summing to 78 s.", "r²SCAN+rVV10 relaxation, 5 runs (32 atoms): from 16 s (12 k-points, 2 steps) to 2.5 min (16 k-points, 18 steps) on 16 vCPUs (Intel Xeon), summing to 5.1 min.", "r²SCAN+rVV10 single point with band energies, 3 runs (32 atoms, 18 k-points): from 24 s (bands at 15 k-points) to 79 s (bands at 73 k-points) on 16 vCPUs (Intel Xeon), summing to 2.8 min.", "r²SCAN+rVV10+SOC single point with band energies (32 atoms, 12 k-points, bands at 12 k-points): 66 s on 16 vCPUs (Intel Xeon).", "Together these used 2.8 vCPU-hours."]}}